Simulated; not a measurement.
{"formula": "BaPd2P3", "space_group": "P2_1/c", "property": "orbital make-up of the electronic states", "method": {"name": "r²SCAN, with Löwdin's projections of the states", "program": "our DFT code", "known_error": "In our tests on 61 crystals, our DFT code and VASP agreed within 0.05 eV on a centre and 1 point on a share nine times in ten, but another choice of orbitals often changes a share by 10 to 60% of itself, and typically moves a centre by 0.1 eV, or by 0.3 for an early metal's d and 0.7 for a metal's p."}, "notes": ["Our DFT code projects the states on free atoms' orbitals, made orthogonal by Löwdin's method, and our own script averages over energy, so counts and shares are approximate.", "A shell's centre is the mean energy of the middle 80% of its filled states, over all its element's atoms, and its marks are the means around their 10% and 90% points. Its count includes its share of the bonds, so a formally empty shell has one too.", "Energies are from the valence-band top, and states are counted down to −12 eV, or −17 for Ba 5p and P 3p. A shell may have gaps between its marks, so its centre is a mean and needn't be a level. Weight in a distant band can pull a mark far out, and the centre too.", "The shares of the highest filled and the lowest empty state are means over any states that are degenerate with them. Those within 0.3 eV can differ, since a flatter band nearby can outweigh that state.", "The rest of the states lies in shells that aren't named, such as most elements' outer s, or in no orbital, as between the atoms. Most metals' empty p shells aren't projected on, so their neighbours' counts and shares take in part of that weight.", "The empty d shell of Ba is projected on for the shares, and not for the counts.", "The d shell of Ba is wide enough to take in part of the neighbours' states, so its weight in the filled states can be too high.", "These states are calculated without spin–orbit coupling, which would split Ba 5p."], "caution": "The crystal's structure or ground state is in some doubt; see the notes after the results.", "values": {"filled_shells": {"Ba 5p": {"electrons_per_atom": 6.0, "centre_eV": -13.82, "lower_mark_eV": -14.2, "upper_mark_eV": -12.9}, "Pd 4d": {"electrons_per_atom": 9.1, "centre_eV": -3.63, "lower_mark_eV": -5.7, "upper_mark_eV": -2.0}, "P 3p": {"electrons_per_atom": 3.8, "centre_eV": -3.61, "lower_mark_eV": -7.6, "upper_mark_eV": -0.9}}, "shares_within_0.3_eV_of_the_valence_band_top_percent": {"P 3p": 67, "Pd 4d": 15, "Ba 5d": 9, "the rest": 9}, "shares_within_0.3_eV_of_the_conduction_band_bottom_percent": {"P 3p": 46, "Pd 4d": 21, "Ba 5d": 19, "the rest": 14}, "shares_of_the_highest_filled_state_percent": {"P 3p": 77, "Pd 4d": 9, "Ba 5d": 7, "the rest": 6}, "shares_of_the_lowest_empty_state_percent": {"P 3p": 40, "Pd 4d": 23, "Ba 5d": 19, "the rest": 18}}, "structure": {"cell": {"a": 8.591, "b": 5.792, "c": 11.474, "beta": 107.83}, "sites": [["Ba", "4e", 0.2414, 0.0655, 0.3521], ["Pd", "2a", 0, 0, 0], ["Pd", "2b", 0.5, 0, 0], ["Pd", "4e", 0.3358, 0.5265, 0.1643], ["P", "4e", 0.07, 0.1157, 0.5725], ["P", "4e", 0.2757, 0.6054, 0.5789], ["P", "4e", 0.4501, 0.1636, 0.1724]], "relaxed_in": "r²SCAN", "starting_structure": "a calculated one from the Open Quantum Materials Database"}, "ground_state": {"method": "r²SCAN", "program": "our DFT code", "energy_above_hull_meV_per_atom": 0, "magnetic_order": "none"}, "notes_on_the_results": {"notes": ["The highest energy at which Ba 5p holds most of the states is −13.62 eV, with no empty range between that and the next filled states.", "The remaining notes are on the crystal's structure and ground state.", "In r²SCAN, a gap as narrow as this crystal's is often half the real one, or less."]}, "run_times": {"this_property": ["Our DFT code, r²SCAN single point with density of states, 2 runs (24 atoms, 60 k-points, 350-point k-mesh for the density of states): 69 to 74 s each on 16 vCPUs (AMD EPYC).", "Of these, the runs added for the analysis of the shells (methods run: r²SCAN) used 20 vCPU-minutes.", "Of these, the runs added for the analysis of the band edges (methods run: r²SCAN) used 18 vCPU-minutes.", "A calculation may also rest on runs that weren't added for it."]}}